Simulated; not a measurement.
{"formula": "KYW2O8", "space_group": "C2/c", "property": "Seebeck coefficient against doping and temperature", "of": {"carriers": "electrons"}, "method": {"name": "Boltzmann equation at a constant relaxation time, on HSE06's bands with spin–orbit coupling, as our own script fitted them to its levels and r²SCAN's", "program": "The DFT code and BoltzTraP2 26.3.1", "known_error": "In our only tests with gaps over 1 eV in r²SCAN, on three oxides and TiCoSb, whose gaps reach 2.2 eV, it fell short of all 14 measured coefficients, typically by a third."}, "notes": ["BoltzTraP2 interpolated the bands from 178 k-points that symmetry leaves distinct, and misses further points near the edges by about 1 meV.", "Each mass is that of one parabolic band with as many electrons and the same conductivity or Seebeck coefficient.", "The values without an axis are for grains of all orientations side by side. In so low a symmetry the axes are the conductivity's principal ones, which are found anew at each doping and temperature.", "While one sign of carrier conducts, the coefficient depends on how the relaxation time changes with energy, and not on its length. The second set of values has scattering in proportion to the density of states, which in doped crystals missed measurements by more, nearly always falling short, and sometimes had the wrong sign.", "Doping only moves the Fermi level in the static crystal's bands, which is crude at 10²¹ per cm³. Phonon drag and polarons are left out, and whether the crystal can be so doped or so heated isn't calculated.", "The remaining notes are on the crystal's structure and ground state.", "In a wide-gap oxide of Ti, V, Nb, Ta, Mo or W, the gap in r²SCAN is typically 0 to 15% below the measured edge of absorption, by our tests."], "caution": "Some of these results are doubtful; see the notes after them.", "structure": {"cell": {"a": 10.662, "b": 10.365, "c": 7.551, "beta": 130.82}, "sites": [["K", "4e", 0, 0.2009, 0.25], ["Y", "4e", 0, 0.7722, 0.25], ["W", "8f", 0.1966, 0.5007, 0.736], ["O", "8f", 0.0236, 0.3919, 0.9707], ["O", "8f", 0.126, 0.0812, 0.6881], ["O", "8f", 0.1912, 0.4245, 0.4435], ["O", "8f", 0.2253, 0.1573, 0.126]], "relaxed_in": "r²SCAN", "starting_structure": "a calculated one from the Materials Project"}, "values": {"net_doping_per_cm3": [1e+18, 1e+19, 1e+20, 1e+21], "seebeck_coefficient_microvolt_per_K": {"300 K": [-715, -517, -319, -127], "600 K": [-774, -575, -377, -179], "900 K": [-801, -602, -404, -204]}, "seebeck_coefficient_with_scattering_by_density_of_states_microvolt_per_K": {"300 K": [-689, -491, -296, -116], "600 K": [-761, -562, -364, -170], "900 K": [-789, -591, -392, -193]}, "seebeck_coefficient_by_axis_microvolt_per_K": {"best conducting": {"300 K": [-730, -532, -334, -143], "600 K": [-791, -593, -394, -195], "900 K": [-812, -613, -415, -213]}, "second": {"300 K": [-697, -498, -300, -97], "600 K": [-734, -536, -337, -132], "900 K": [-766, -568, -369, -171]}, "third": {"300 K": [-691, -493, -298, -122], "600 K": [-775, -576, -379, -188], "900 K": [-811, -612, -414, -217]}}, "conductivity_over_relaxation_time_1e18_per_ohm_m_s": {"300 K": [0.0071, 0.071, 0.71, 6.8], "600 K": [0.0064, 0.064, 0.64, 6.1], "900 K": [0.0057, 0.057, 0.57, 5.4]}, "conductivity_over_relaxation_time_by_axis_1e18_per_ohm_m_s": {"best conducting": {"300 K": [0.012, 0.12, 1.2, 13], "600 K": [0.013, 0.12, 1.3, 13], "900 K": [0.012, 0.12, 1.2, 12]}, "second": {"300 K": [0.0078, 0.077, 0.76, 6.5], "600 K": [0.0055, 0.055, 0.54, 4.5], "900 K": [0.0041, 0.041, 0.4, 3.5]}, "third": {"300 K": [0.0015, 0.015, 0.15, 1.3], "600 K": [0.0013, 0.013, 0.13, 1.2], "900 K": [0.0012, 0.012, 0.12, 1.1]}}, "fermi_level_above_the_conduction_band_bottom_eV": {"300 K": [-0.15, -0.1, -0.03, 0.05], "600 K": [-0.36, -0.24, -0.12, 0.02], "900 K": [-0.58, -0.4, -0.22, -0.02]}, "conductivity_mass_in_electron_masses": {"300 K": [4.0, 4.0, 4.0, 4.2], "600 K": [4.4, 4.4, 4.4, 4.6], "900 K": [4.9, 4.9, 5.0, 5.2]}, "seebeck_mass_in_electron_masses": {"300 K": [5.6, 5.6, 5.5, 4.8], "600 K": [4.4, 4.4, 4.3, 4.0], "900 K": [3.6, 3.6, 3.6, 3.3]}, "highest_power_factor_over_relaxation_time_1e10_W_per_m_K2_s": {"300 K": 12, "600 K": 20, "900 K": 23}, "doping_at_that_power_factor_per_cm3": {"300 K": 6e+20, "600 K": 1e+21, "900 K": 1e+21}, "seebeck_coefficient_at_that_power_factor_microvolt_per_K": {"300 K": -170, "600 K": -179, "900 K": -204}, "gap_of_these_bands_eV": 5.15}, "ground_state": {"method": "r²SCAN", "program": "dft", "energy_above_hull_meV_per_atom": 0, "magnetic_order": "none"}, "notes_on_the_results": {"notes": ["The bands are r²SCAN's, corrected by a fit to HSE06's own levels at 37 k-points. Near the edges the fit misses a point that is left out of it by about 3 meV, on average.", "The bands have a gap of 5.15 eV, against a gap of 4.09 eV in r²SCAN with spin–orbit coupling.", "Within 0.3 eV of their bottom, the conduction bands have minima at a point near k = (0, 0.53, 0) (2 valleys) and at the zone-boundary point k = (0, 1, 0) (one valley, 0.12 eV higher). Here k is in the reciprocal axes of the conventional cell. Valleys with a barrier of under 15 meV between them count as one.", "The highest power factor is sought among the dopings of 10¹⁷ to 10²¹ per cm³ that give the coefficient the carriers' own sign, and leave the Fermi level within 0.5 eV of the gap. At 600 and 900 K it is still rising at one of those limits.", "The remaining notes are on the crystal's structure and ground state.", "Learned potentials relaxed some other structures of this formula and put them higher, and DFT didn't calculate them, so one may still be lower."]}, "run_times": {"this_property": ["r²SCAN+SOC single point with band energies, 6 runs (24 atoms, 3×3×3 k-mesh): from 16 s (bands at 12 k-points) to 70 s (bands at 39 k-points) on 16 vCPUs, summing to 3.8 min.", "Gaussian-process model of a hybrid's correction to the bands, 3 runs: 1 to 2 s each on 4 vCPUs (AMD EPYC), summing to 5 s.", "HSE06+SOC single point with band energies, 4 runs (24 atoms, 16 k-points, light settings): from 70 s (bands at 6 k-points) to 79 s (bands at 9 k-points) on 32 vCPUs (AMD EPYC), summing to 5.0 min.", "BoltzTraP2, band interpolation and Boltzmann transport (24 atoms, 27 bands, 178 irreducible k-points): 6 s on 4 vCPUs (AMD EPYC).", "BoltzTraP2, band interpolation and search for valleys (24 atoms, 27 bands, 178 irreducible k-points): 2 s on 4 vCPUs (AMD EPYC).", "Together these used 3.7 vCPU-hours."]}}